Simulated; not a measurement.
{"formula": "Ti3Rh4Ga", "space_group": "Pmma", "property": "relaxed structure and formation energy", "method": {"name": "r²SCAN", "program": "dft", "known_error": "On alloys and other crystals with few anions or none in our tests, it missed measured formation enthalpies by 0.05 eV per atom and volumes by 1.5% on average. Its competing phases and elements may have used any of our builds. Put on one zero, their energies agreed within 0.13 meV per atom in nine of ten, but about one magnetic run in fifty ended in another state."}, "notes": ["A learned potential took the relaxation's first steps, and DFT finished it. No distortion of lower symmetry was looked for, except any that an order of spins or orbitals brings, so the crystal may be unstable against one.", "The hull is built from a list of measured and predicted phases of these elements, in the same method. Most of those were relaxed by a learned potential and then loosely by DFT, which in a few left the potential's cell as it was.", "In our tests the cohesive energies of 22 transition metals missed by 0.4 eV per atom on average, and a compound carries its elements' errors in proportion.", "The states at the Fermi level are averaged over about 0.1 eV.", "A label such as Ti1 counts that element's sites, in the structure's order.", "The formation energy is relative to ω-Ti (lower in r²SCAN than its usual form), fcc Rh and α-Ga.", "Our list of phases has no other structure of this formula, so none was compared."], "values": {"formation_energy_eV_per_atom": -0.836, "energy_above_hull_meV_per_atom": 47, "cohesive_energy_eV_per_atom": 5.67, "band_gap_eV": 0.0, "states_at_fermi_level_per_eV_per_atom": 0.75, "unenhanced_sommerfeld_coefficient_mJ_per_K2_per_mol_of_atoms": 1.78, "density_g_per_cm3": 8.99, "volume_Å3_per_atom": 14.44, "magnetic_order": "none", "dimensions_of_bonding": 3, "is_polar": false, "nearest_neighbours_Å": {"Ti–Rh": 2.6, "Rh–Ga": 2.66}, "neighbours": {"Ti1": "8 Rh at 2.66 Å, 2 Ga at 2.92 Å and 4 Ti (2 at 3.03 and 2 at 3.26 Å)", "Ti2": "8 Rh (2 at 2.60, 4 at 2.65 and 2 at 2.73 Å) and 6 Ti (2 at 2.93, 2 at 3.03 and 2 at 3.26 Å)", "Ti3": "8 Rh (2 at 2.66 and 6 at 2.67 Å), 2 Ti at 2.93 Å and 2 Ga at 2.98 Å", "Rh1": "6 Ti (2 at 2.65, 2 at 2.66 and 2 at 2.67 Å), 2 Ga at 2.68 Å and 4 Rh (1 at 2.89, 1 at 2.96 and 2 at 2.98 Å)", "Rh2": "6 Ti at 2.60 to 2.73 Å, 2 Ga at 2.66 Å and 4 Rh (2 at 2.92 and 2 at 2.98 Å)", "Ga": "8 Rh (4 at 2.66 and 4 at 2.68 Å) and 4 Ti (2 at 2.92 and 2 at 2.98 Å)"}, "lowest_mixture_of_other_formulas": [{"formula": "TiRh", "space_group": "Cmcm", "share_of_atoms": 0.5, "formation_energy_eV_per_atom": -0.814, "structure_is_by_analogy": true}, {"formula": "Rh2TiGa", "space_group": "I4/mmm", "share_of_atoms": 0.5, "formation_energy_eV_per_atom": -0.951, "structure_is_from": "OQMD"}], "energy_above_that_mixture_meV_per_atom": 47}, "structure": {"cell": {"a": 8.852, "b": 5.848, "c": 4.462}, "sites": [["Ti", "2a", 0, 0, 0], ["Ti", "2e", 0.25, 0, 0.4636], ["Ti", "2f", 0.25, 0.5, 0.4459], ["Rh", "4h", 0, 0.247, 0.5], ["Rh", "4k", 0.25, 0.25, 0.9466], ["Ga", "2b", 0, 0.5, 0]], "relaxed_in": "r²SCAN", "before_relaxation": {"source": "a calculated one from the Alexandria database", "space_group": "Pmma", "cell": {"a": 8.92, "b": 5.889, "c": 4.489}, "sites": [["Ti", "2a", 0, 0, 0], ["Ti", "2e", 0.25, 0, 0.4636], ["Ti", "2f", 0.25, 0.5, 0.4485], ["Rh", "4h", 0, 0.247, 0.5], ["Rh", "4k", 0.25, 0.2497, 0.9494], ["Ga", "2b", 0, 0.5, 0]]}}, "notes_on_the_results": {"notes": ["No lower state came from starting with parallel or opposed spins."]}, "run_times": {"relaxation_and_ground_state": ["The learned potential PET-MAD, first guess at the structure, which DFT may not use (16 atoms): 18 s on 4 vCPUs (Intel Xeon).", "r²SCAN single point, 3 runs (16 atoms): from 11 s (144 k-points, light settings) to 24 s (140 k-points, light settings) on 4 vCPUs (Intel Xeon), summing to 55 s.", "r²SCAN single point, 18 runs: from 8 s (16 atoms, 140 k-points, spin-polarised, light settings) to 49 s (32 atoms, 72 k-points, spin-polarised, light settings) on 16 vCPUs, summing to 5.0 min.", "r²SCAN relaxation, 2 runs (16 atoms): 13 s (180 k-points, 6 steps) and 24 s (378 k-points, 4 steps) on 16 vCPUs (Intel Xeon).", "r²SCAN single point with band energies (16 atoms, 210 k-points, bands at 192 k-points): 20 s on 16 vCPUs (Intel Xeon).", "Together these used 1.7 vCPU-hours."]}}